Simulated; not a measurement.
{"formula": "Ba5Nb2.5Ta1.5O15", "space_group": "P-3m1", "property": "random alloy", "of": {"alloy": "Ba5(Nb1-xTax)4O15", "x": 0.375}, "method": {"name": "r²SCAN on a special quasirandom cell of 96 atoms, at 0 K and without the entropy of mixing; the gap is HSE06's without spin–orbit coupling, self-consistent on one k-point, plus what a dense mesh adds in the end members, and with degenerate band edges averaged", "program": "The DFT code, and icet 4.0 for the arrangement", "known_error": "In our tests on 35 oxides of early transition metals to which it gave over 4 eV, HSE06's gap was always wider than the measured one, mostly an edge of absorption, by 1.0 eV on average; in 15 alloys, mostly of tetrahedral semiconductors, its bowing was 0.2 eV off on average."}, "notes": ["In our tests two codes' mixing energies differed by up to 1.3 meV per atom, which here would be 0.03 eV in the interaction parameter.", "The distances are means over each shared site's 3 or 6 nearest atoms.", "Ta is spread evenly over 2 kinds of site, though real atoms may prefer one.", "The formation energy is relative to bcc Ba, bcc Nb, bcc Ta and O₂ molecules."], "values": {"band_gap_eV": 4.2, "band_gap_with_spin_orbit_eV": 4.18, "gap_type": "indirect", "valence_top_at": "A", "conduction_bottom_at": "Γ", "least_direct_gap_eV": 4.27, "bowing_at_this_x_eV": 0.4, "bowing_with_spin_orbit_eV": 0.28, "end_members_gaps_in_this_structure_eV": {"Ba5Nb4O15": 4.14, "Ba5Ta4O15": 4.55}, "mixing_energy_meV_per_atom": -0.3, "interaction_parameter_eV_per_shared_site": -0.008, "formation_energy_eV_per_atom": -3.25, "density_g_per_cm3": 6.87, "volume_Å3_per_atom": 14.4, "volume_above_vegards_law_percent": 0.0, "mean_nearest_neighbour_distances_Å": {"Nb–O": 1.96, "Ta–O": 1.96}}, "structure": {"cell": {"a": 5.807, "c": 11.832}, "sites": [["Ba", "1a", 0, 0, 0], ["Ba", "2d", "1/3", "2/3", 0.2095], ["Ba", "2d", "1/3", "2/3", 0.5697], [{"Nb": 0.625, "Ta": 0.375}, "2c", 0, 0, 0.3157], [{"Nb": 0.625, "Ta": 0.375}, "2d", "1/3", "2/3", 0.8953], ["O", "3e", 0.5, 0, 0], ["O", "6i", 0.1634, 0.8366, 0.3866], ["O", "6i", 0.1694, 0.8306, 0.8086]], "relaxed_in": "r²SCAN", "starting_structure": "one between the relaxed Ba5Nb4O15 and Ba5Ta4O15, both begun in the structure of Ba5Nb4O15, which is a measured one from the Crystallography Open Database"}, "ground_state": {"method": "r²SCAN", "program": "dft", "energy_above_hull_meV_per_atom": 6}, "notes_on_the_results": {"notes": ["The gap with spin–orbit coupling is HSE06's, less the 0.02 eV that the coupling takes from r²SCAN's gap in this cell.", "Among measured and predicted phases the hull is of Ba5Ta2Nb2O15 (P-3m1) and Ba5Nb4O15 (P-3m1), and lies 6 meV per atom below the end members in this structure, from which the mixing energy is taken.", "The structure is the supercell's average, in Ba5Nb4O15's symmetry, and the atoms lie up to 0.03 Å from its sites. A learned potential took the relaxation's first steps, and DFT finished it."]}, "run_times": {"this_property": ["r²SCAN single point, 2 runs (24 atoms): 16 s (36 k-points, spin-polarised) and 17 s (196 k-points) on 4 vCPUs (Intel Xeon 6975P-C).", "r²SCAN relaxation (24 atoms, 36 k-points, 5 steps): 10 s on 4 vCPUs (AMD EPYC 9R45).", "r²SCAN single point with band energies, 2 runs (24 atoms, 36 k-points): 9 s (bands at 46 k-points) and 9 s (bands at 24 k-points) on 16 vCPUs.", "The learned potential PET-MAD, first guess at the structure, which DFT may not use (24 atoms): 16 s on 4 vCPUs (AMD EPYC).", "r²SCAN single point, 3 runs (24 atoms): from 16 s (32 k-points) to 22 s (36 k-points, spin-polarised) on 4 vCPUs (AMD EPYC), summing to 55 s.", "r²SCAN single point (24 atoms, 196 k-points): 9 s on 16 vCPUs (AMD EPYC).", "r²SCAN relaxation, 2 runs: 7 s (24 atoms, 36 k-points, 5 steps) and 69 s (96 atoms, 2×2×2 k-mesh, 6 steps) on 16 vCPUs (AMD EPYC).", "r²SCAN single point with band energies, 2 runs: 11 s (24 atoms, 36 k-points, bands at 46 k-points) and 17 s (96 atoms, 1 k-point, bands at 2 k-points) on 16 vCPUs (AMD EPYC).", "r²SCAN single point with band energies, 3 runs (24 atoms): from 8 s (4 k-points, bands at 2 k-points) to 15 s (36 k-points, bands at 9 k-points) on 4 vCPUs (AMD EPYC), summing to 32 s.", "The learned potential PET-MAD, relaxations of the shaken end members, with the choice of their supercell (96 atoms): 85 s on 4 vCPUs (AMD EPYC).", "HSE06 single point with band energies, 4 runs (24 atoms, bands at 2 k-points): from 35 s to 38 s (both of those: 36 k-points) on 16 vCPUs (AMD EPYC), summing to 2.5 min.", "icet and the learned potential PET-MAD, search for a special quasirandom structure, and its relaxation to start DFT from (96 atoms): 35 s on 4 vCPUs (Intel Xeon).", "r²SCAN+SOC single point with band energies, 2 runs (24 atoms, 4 k-points, bands at 2 k-points): 17 to 18 s each on 4 vCPUs (AMD EPYC).", "r²SCAN+SOC single point with band energies (96 atoms, 1 k-point, bands at 2 k-points): 55 s on 16 vCPUs (AMD EPYC).", "HSE06 single point with unfolded bands (96 atoms, 1 k-point, bands at 2 k-points): 15 min on 16 vCPUs (AMD EPYC).", "Together these used 5.9 vCPU-hours.", "Its runs, timed or not, include those on its pure end members."]}}